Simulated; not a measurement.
{"formula": "Hf6ZnGa", "space_group": "P4/mmm", "property": "relaxed structure and formation energy", "method": {"name": "r²SCAN", "program": "dft", "known_error": "On alloys and other crystals with few anions or none in our tests, it missed measured formation enthalpies by 0.05 eV per atom and volumes by 1.5% on average. Its competing phases and elements may have used any of our builds. Put on one zero, their energies agreed within 0.13 meV per atom in nine of ten, but about one magnetic run in fifty ended in another state."}, "notes": ["A learned potential took the relaxation's first steps, and DFT finished it. No distortion of lower symmetry was looked for, except any that an order of spins or orbitals brings, so the crystal may be unstable against one.", "The values with spin–orbit coupling rest on a further run, with no atom moved. All the others leave it out.", "The hull is built from a list of measured and predicted phases of these elements, in the same method. Most of those were relaxed by a learned potential and then loosely by DFT, which in a few left the potential's cell as it was.", "In our tests the cohesive energies of 22 transition metals missed by 0.4 eV per atom on average, and a compound carries its elements' errors in proportion.", "The states at the Fermi level are averaged over about 0.1 eV.", "A label such as Hf1 counts that element's sites, in the structure's order.", "The formation energy is relative to hcp Hf, hcp Zn and α-Ga.", "Our list of phases has no other structure of this formula, so none was compared."], "structure": {"cell": {"a": 4.291, "c": 8.573}, "sites": [["Hf", "1a", 0, 0, 0], ["Hf", "1b", 0, 0, 0.5], ["Hf", "4i", 0, 0.5, 0.2501], ["Zn", "1c", 0.5, 0.5, 0], ["Ga", "1d", 0.5, 0.5, 0.5]], "relaxed_in": "r²SCAN", "before_relaxation": {"source": "a guess, made by putting other elements into a known structure and scaling its cell", "space_group": "P4/mmm", "cell": {"a": 4.307, "c": 8.574}, "sites": [["Hf", "1a", 0, 0, 0], ["Hf", "1b", 0, 0, 0.5], ["Hf", "4i", 0, 0.5, 0.2578], ["Zn", "1c", 0.5, 0.5, 0], ["Ga", "1d", 0.5, 0.5, 0.5]]}}, "values": {"formation_energy_eV_per_atom": -0.166, "energy_above_hull_meV_per_atom": 84, "cohesive_energy_eV_per_atom": 5.48, "band_gap_eV": 0.0, "states_at_fermi_level_per_eV_per_atom": 0.86, "unenhanced_sommerfeld_coefficient_mJ_per_K2_per_mol_of_atoms": 2.02, "density_g_per_cm3": 12.69, "volume_Å3_per_atom": 19.73, "magnetic_order": "none", "formation_energy_with_spin_orbit_eV_per_atom": -0.161, "band_gap_with_spin_orbit_eV": 0.0, "states_at_fermi_level_with_spin_orbit_per_eV_per_atom": 0.87, "dimensions_of_bonding": 3, "is_polar": false, "nearest_neighbours_Å": {"Hf–Ga": 3.03, "Hf–Hf": 3.03, "Hf–Zn": 3.03}, "neighbours": {"Hf1": "8 Hf at 3.03 Å and 4 Zn at 3.03 Å [cuboctahedron]", "Hf2": "8 Hf at 3.03 Å and 4 Ga at 3.03 Å [cuboctahedron]", "Hf3": "8 Hf at 3.03 Å, 2 Ga at 3.03 Å and 2 Zn at 3.03 Å [cuboctahedron]", "Zn": "12 Hf at 3.03 Å [cuboctahedron]", "Ga": "12 Hf at 3.03 Å [cuboctahedron]"}, "lowest_mixture_of_other_formulas": [{"formula": "Hf2Ga", "space_group": "I4/mcm", "share_of_atoms": 0.375, "formation_energy_eV_per_atom": -0.466, "structure_is_from": "the Materials Project"}, {"formula": "Hf2Zn", "space_group": "I4/mmm", "share_of_atoms": 0.375, "formation_energy_eV_per_atom": -0.202, "structure_is_from": "the Materials Project"}, {"formula": "Hf", "share_of_atoms": 0.25}], "energy_above_that_mixture_meV_per_atom": 84}, "notes_on_the_results": {"notes": ["No lower state came from starting with parallel or opposed spins."]}, "run_times": {"relaxation_and_ground_state": ["The learned potential PET-MAD, first guess at the structure, which DFT may not use (8 atoms): 13 s on 4 vCPUs (AMD EPYC).", "r²SCAN single point, 11 runs (8 atoms): from 11 s (192 k-points, light settings) to 43 s (192 k-points, spin-polarised, light settings) on 4 vCPUs (Intel Xeon), summing to 4.2 min.", "r²SCAN relaxation (8 atoms, 216 k-points, 5 steps): 23 s on 4 vCPUs (Intel Xeon).", "r²SCAN single point with band energies (8 atoms, 294 k-points, bands at 148 k-points): 37 s on 4 vCPUs (Intel Xeon).", "r²SCAN single point with density of states (8 atoms, 128 k-points, 1,024-point k-mesh for the density of states): 25 s on 4 vCPUs (Intel Xeon).", "r²SCAN+SOC single point with density of states (8 atoms, 128 k-points, 1,024-point k-mesh for the density of states): 54 s on 16 vCPUs (Intel Xeon).", "Together these used 38 vCPU-minutes."]}}